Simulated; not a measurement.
{"formula": "C10H11CdNO8", "space_group": "P-1", "property": "electric field gradients and quadrupole couplings", "method": {"name": "r²SCAN+rVV10", "program": "dft", "known_error": "In our tests on 74 crystals, 83 quadrupole couplings of various elements lay typically 10% from the measured ones, and within 25% four times in five, though small ones can be far off."}, "notes": ["The gradients are for atoms at rest. Vzz is the tensor's principal value of largest size. A coupling is the size of eQVzz/h, for the isotope's tabulated quadrupole moment Q (Stone, IAEA, INDC(NDS)-0833, 2021). A site's number counts its element's sites in the structure's order.", "Our tests had no ²H, and no ¹⁴N in a molecule. Where water or a CH₃, NH₃ or NH₄ group turns, a measured coupling is an average, and can be far smaller.", "The remaining notes are on the crystal's structure and ground state.", "The gap in r²SCAN+rVV10 is typically 20 to 30% too narrow, by our tests."], "caution": "Some of these results are doubtful; see the notes after them.", "structure": {"cell": {"a": 7.086, "b": 8.455, "c": 10.92, "alpha": 102.13, "beta": 96.01, "gamma": 114.18}, "sites": [["N", "2i", 0.1026, 0.425, 0.1721], ["H", "2i", 0.0338, 0.6665, 0.8922], ["H", "2i", -0.003, 0.6194, 0.1428], ["H", "2i", 0.0334, 0.0713, 0.8566], ["H", "2i", 0.0758, 0.2779, 0.619], ["H", "2i", 0.1891, 0.8612, 0.7831], ["H", "2i", 0.2319, 0.7063, 0.2581], ["H", "2i", 0.2458, 0.1592, 0.8076], ["H", "2i", 0.2556, 0.973, 0.1048], ["H", "2i", 0.3182, 0.1276, 0.2367], ["H", "2i", 0.3684, 0.6359, 0.3979], ["H", "2i", 0.371, 0.1025, 0.4513], ["Cd", "2i", 0.36, 0.3279, 0.0819], ["C", "2i", 0.0666, 0.7702, 0.6989], ["C", "2i", 0.0726, 0.8118, 0.5821], ["C", "2i", 0.0784, 0.3081, 0.5276], ["C", "2i", 0.092, 0.3907, 0.2932], ["C", "2i", 0.1446, 0.6082, 0.1653], ["C", "2i", 0.2346, 0.47, 0.5197], ["C", "2i", 0.2444, 0.9827, 0.5756], ["C", "2i", 0.2426, 0.5111, 0.403], ["C", "2i", 0.2805, 0.6701, 0.07], ["C", "2i", 0.3931, 0.6006, 0.6381], ["O", "2i", 0.1721, 0.1769, 0.8765], ["O", "2i", 0.2241, 0.0729, 0.1481], ["O", "2i", 0.2665, 0.9833, 0.457], ["O", "2i", 0.2863, 0.8013, 0.032], ["O", "2i", 0.3549, 0.1105, 0.6696], ["O", "2i", 0.383, 0.584, 0.032], ["O", "2i", 0.3904, 0.5483, 0.738], ["O", "2i", 0.481, 0.2446, 0.3679]], "relaxed_in": "r²SCAN+rVV10", "starting_structure": "a measured one from the Crystallography Open Database"}, "values": {"sites": {"N": {"Vzz_1e21_V_per_m2": -8.25, "asymmetry": 0.35, "Vzz_axis": "at 66° to the line to its nearest atom, an H", "isotope": "14N", "quadrupole_coupling_size_MHz": 4.08, "highest_NQR_line_MHz": 3.42}, "H1": {"Vzz_1e21_V_per_m2": 3.12, "asymmetry": 0.18, "isotope": "2H", "quadrupole_coupling_size_MHz": 0.215, "highest_NQR_line_MHz": 0.171}, "H2": {"Vzz_1e21_V_per_m2": 2.56, "asymmetry": 0.06, "isotope": "2H", "quadrupole_coupling_size_MHz": 0.177, "highest_NQR_line_MHz": 0.136}, "H3": {"Vzz_1e21_V_per_m2": 3.25, "asymmetry": 0.14, "isotope": "2H", "quadrupole_coupling_size_MHz": 0.224, "highest_NQR_line_MHz": 0.176}, "H4": {"Vzz_1e21_V_per_m2": 2.88, "asymmetry": 0.03, "isotope": "2H", "quadrupole_coupling_size_MHz": 0.199, "highest_NQR_line_MHz": 0.151}, "H5": {"Vzz_1e21_V_per_m2": 2.8, "asymmetry": 0.07, "isotope": "2H", "quadrupole_coupling_size_MHz": 0.193, "highest_NQR_line_MHz": 0.148}, "H6": {"Vzz_1e21_V_per_m2": 2.64, "asymmetry": 0.1, "isotope": "2H", "quadrupole_coupling_size_MHz": 0.183, "highest_NQR_line_MHz": 0.141}, "H7": {"Vzz_1e21_V_per_m2": 3.47, "asymmetry": 0.13, "isotope": "2H", "quadrupole_coupling_size_MHz": 0.24, "highest_NQR_line_MHz": 0.188}, "H8": {"Vzz_1e21_V_per_m2": 2.78, "asymmetry": 0.1, "isotope": "2H", "quadrupole_coupling_size_MHz": 0.192, "highest_NQR_line_MHz": 0.149}, "H9": {"Vzz_1e21_V_per_m2": 2.37, "asymmetry": 0.11, "isotope": "2H", "quadrupole_coupling_size_MHz": 0.164, "highest_NQR_line_MHz": 0.127}, "H10": {"Vzz_1e21_V_per_m2": 2.78, "asymmetry": 0.07, "isotope": "2H", "quadrupole_coupling_size_MHz": 0.192, "highest_NQR_line_MHz": 0.147}, "H11": {"Vzz_1e21_V_per_m2": 2.83, "asymmetry": 0.11, "isotope": "2H", "quadrupole_coupling_size_MHz": 0.196, "highest_NQR_line_MHz": 0.152}, "Cd": {"Vzz_1e21_V_per_m2": 5.3, "asymmetry": 0.99}, "C1": {"Vzz_1e21_V_per_m2": 2.61, "asymmetry": 0.09}, "C2": {"Vzz_1e21_V_per_m2": 2.08, "asymmetry": 0.7}, "C3": {"Vzz_1e21_V_per_m2": 3.29, "asymmetry": 0.12}, "C4": {"Vzz_1e21_V_per_m2": -2.79, "asymmetry": 0.43}, "C5": {"Vzz_1e21_V_per_m2": 2.93, "asymmetry": 0.39}, "C6": {"Vzz_1e21_V_per_m2": 2.45, "asymmetry": 0.44}, "C7": {"Vzz_1e21_V_per_m2": 3.64, "asymmetry": 0.85}, "C8": {"Vzz_1e21_V_per_m2": 2.91, "asymmetry": 0.13}, "C9": {"Vzz_1e21_V_per_m2": 4.11, "asymmetry": 0.39}, "C10": {"Vzz_1e21_V_per_m2": 3.76, "asymmetry": 0.39}, "O1": {"Vzz_1e21_V_per_m2": -13.6, "asymmetry": 0.68, "isotope": "17O", "quadrupole_coupling_size_MHz": 8.42, "highest_NQR_line_MHz": 2.35}, "O2": {"Vzz_1e21_V_per_m2": -8.97, "asymmetry": 0.95, "isotope": "17O", "quadrupole_coupling_size_MHz": 5.55, "highest_NQR_line_MHz": 1.48}, "O3": {"Vzz_1e21_V_per_m2": 12.9, "asymmetry": 0.23, "isotope": "17O", "quadrupole_coupling_size_MHz": 8.01, "highest_NQR_line_MHz": 2.38}, "O4": {"Vzz_1e21_V_per_m2": -13.2, "asymmetry": 0.49, "isotope": "17O", "quadrupole_coupling_size_MHz": 8.16, "highest_NQR_line_MHz": 2.35}, "O5": {"Vzz_1e21_V_per_m2": -13.9, "asymmetry": 0.23, "isotope": "17O", "quadrupole_coupling_size_MHz": 8.6, "highest_NQR_line_MHz": 2.55}, "O6": {"Vzz_1e21_V_per_m2": 9.57, "asymmetry": 1.0, "isotope": "17O", "quadrupole_coupling_size_MHz": 5.92, "highest_NQR_line_MHz": 1.57}, "O7": {"Vzz_1e21_V_per_m2": -12.1, "asymmetry": 0.7, "isotope": "17O", "quadrupole_coupling_size_MHz": 7.47, "highest_NQR_line_MHz": 2.08}, "O8": {"Vzz_1e21_V_per_m2": -11.0, "asymmetry": 0.91, "isotope": "17O", "quadrupole_coupling_size_MHz": 6.81, "highest_NQR_line_MHz": 1.83}}}, "ground_state": {"method": "r²SCAN+rVV10", "program": "dft", "energy_above_hull_meV_per_atom": 134, "magnetic_order": "none"}, "notes_on_the_results": {"notes": ["By Löwdin's projections, N's p orbital along the axis of Vzz holds 1.68 electrons, and the two across it 1.22 each on average. These counts move charge from anions to cations, so they compare only between sites with like neighbours, and to about 0.03 electron. In our tests such counts followed large changes of a gradient, but not always those of about 10%.", "Where the asymmetry is near 1, Vzz's sign and axis say little."]}, "run_times": {"this_property": ["r²SCAN+rVV10 single point with electric field gradients (62 atoms, 80 k-points): 34 s on 16 vCPUs (AMD EPYC).", "r²SCAN+rVV10 single point (62 atoms, 80 k-points): 46 s on 16 vCPUs (AMD EPYC).", "Together these used 21 vCPU-minutes."]}}